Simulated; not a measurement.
{"formula": "V4CrCo", "space_group": "P4/mmm", "property": "electric field gradients and quadrupole couplings", "method": {"name": "r²SCAN", "program": "dft", "known_error": "In our tests on 74 crystals, none a known magnet or with a U, 83 quadrupole couplings lay typically 10% from the measured ones, but small ones can be far off, and in four salts with nearly degenerate d orbitals Fe's Mössbauer splittings were mostly 1.6 to 3 times too large."}, "notes": ["The gradients are for atoms at rest. Vzz is the tensor's principal value of largest size. A coupling is the size of eQVzz/h, for the isotope's tabulated quadrupole moment Q (Stone, IAEA, INDC(NDS)-0833, 2021). A site's number counts its element's sites in the structure's order.", "The gradients are those of the magnetic state, whose order, uneven filling of the orbitals or slight distortion can give a site a gradient or an asymmetry that the structure's symmetry forbids. Where it makes a site's atoms differ, the largest is given. An NQR line leaves out the hyperfine field of that order, which would split it.", "The remaining notes are on the crystal's structure and ground state.", "r²SCAN puts the magnetic metals Cr, Fe and Co too low in energy beside many of their compounds, so one that has been made can seem unstable, most of all where that element is among its competing phases.", "r²SCAN can give a metal moments that are too large, or that the real one lacks, and can choose the wrong order."], "caution": "Some of these results are doubtful; see the notes after them.", "structure": {"cell": {"a": 2.911, "c": 8.888}, "sites": [["V", "2g", 0, 0, 0.3367], ["V", "2h", 0.5, 0.5, 0.1624], ["Cr", "1a", 0, 0, 0], ["Co", "1d", 0.5, 0.5, 0.5]], "relaxed_in": "r²SCAN", "starting_structure": "a calculated one from the Alexandria database"}, "values": {"sites": {"V1": {"Vzz_1e21_V_per_m2": 0.29, "asymmetry": 0.0, "Vzz_axis": "along c", "isotope": "51V", "quadrupole_coupling_size_MHz": 0.363, "highest_NQR_line_MHz": 0.078}, "V2": {"Vzz_1e21_V_per_m2": 0.67, "asymmetry": 0.0, "Vzz_axis": "along c", "isotope": "51V", "quadrupole_coupling_size_MHz": 0.84, "highest_NQR_line_MHz": 0.18}, "Cr": {"Vzz_1e21_V_per_m2": 0.63, "asymmetry": 0.0, "isotope": "53Cr", "quadrupole_coupling_size_MHz": 2.29, "highest_NQR_line_MHz": 1.15}, "Co": {"Vzz_1e21_V_per_m2": -3.02, "asymmetry": 0.0, "isotope": "59Co", "quadrupole_coupling_size_MHz": 30.7, "highest_NQR_line_MHz": 6.58}}}, "ground_state": {"method": "r²SCAN", "program": "dft", "energy_above_hull_meV_per_atom": 50, "magnetic_order": "ferrimagnetic"}, "notes_on_the_results": {"notes": ["By Löwdin's projections, V1's d orbitals hold 4.00 electrons, and dxy + dx²−y² − (dxz + dyz)/2 − dz² is −0.04, with z along the axis of Vzz; V2's d orbitals hold 3.98 electrons, and dxy + dx²−y² − (dxz + dyz)/2 − dz² is −0.01, with z along the axis of Vzz. These counts move charge from anions to cations, so they compare only between sites with like neighbours, and to about 0.03 electron. A positive imbalance makes Vzz more positive, but uneven p orbitals, which aren't counted, often outweigh it.", "At Cr and Co, a coarser mesh of k-points may change the gradient by up to a quarter, or by 0.04 × 10²¹ V/m² where it is small."]}, "run_times": {"this_property": ["r²SCAN single point with electric field gradients, 2 runs (6 atoms, spin-polarised): 33 s (2,420 k-points) and 65 s (5,292 k-points) on 16 vCPUs (AMD EPYC).", "r²SCAN single point (6 atoms, 1,152 k-points, spin-polarised): 58 s on 4 vCPUs (AMD EPYC).", "Together these used 30 vCPU-minutes."]}}